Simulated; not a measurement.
{"formula": "TlCaBiI6", "space_group": "P312", "property": "relaxed structure and formation energy", "method": {"name": "r²SCAN+rVV10", "program": "dft"}, "notes": ["A learned potential took the relaxation's first steps, and DFT finished it. No distortion of lower symmetry was looked for, except any that an order of spins or orbitals brings, so the crystal may be unstable against one.", "The values with spin–orbit coupling rest on a further run, with no atom moved. All the others leave it out. In our tests on four compounds of Pb, formation energies lay 0.12 eV per atom below measured enthalpies on average without the coupling, and 0.03 below with it.", "The hull is built from a list of measured and predicted phases of these elements, in the same method. Most of those were relaxed by a learned potential and then loosely by DFT, which in a few left the potential's cell as it was.", "Without spin–orbit coupling, which lowers free atoms of Tl, Pb, Bi and Po, the cohesive energy is too high.", "Our list of phases has no other structure of this formula, so none was compared.", "Without spin–orbit coupling, the gap in r²SCAN+rVV10 of a compound of Pb, Bi or Po can be far wider than the real one, as it is in PbTe and Bi₂Te₃.", "With spin–orbit coupling a gap in r²SCAN+rVV10 is usually too narrow, so it needn't be nearer the real one than the gap without."], "structure": {"cell": {"a": 7.893, "c": 7.39}, "sites": [["Tl", "1a", 0, 0, 0], ["Ca", "1d", "1/3", "2/3", 0.5], ["Bi", "1f", "2/3", "1/3", 0.5], ["I", "6l", 0.3639, 0.0031, 0.7439]], "relaxed_in": "r²SCAN+rVV10", "before_relaxation": {"source": "a calculated one from the Alexandria database", "space_group": "P312", "cell": {"a": 7.999, "c": 7.69}, "sites": [["Tl", "1a", 0, 0, 0], ["Ca", "1d", "1/3", "2/3", 0.5], ["Bi", "1f", "2/3", "1/3", 0.5], ["I", "6l", 0.3647, 0.0038, 0.7353]]}}, "values": {"formation_energy_eV_per_atom": -0.977, "energy_above_hull_meV_per_atom": 32, "cohesive_energy_eV_per_atom": 2.74, "band_gap_eV": 2.57, "gap_is_direct": false, "least_direct_gap_eV": 2.76, "density_g_per_cm3": 5.06, "volume_Å3_per_atom": 44.3, "magnetic_order": "none", "formation_energy_with_spin_orbit_eV_per_atom": -0.915, "band_gap_with_spin_orbit_eV": 1.56, "least_direct_gap_with_spin_orbit_eV": 1.77, "dimensions_of_bonding": 3, "is_polar": false, "nearest_neighbours_Å": {"Bi–I": 3.09, "Ca–I": 3.12, "Tl–I": 3.43}, "neighbours": {"Tl": "6 I at 3.43 Å [TlI₆ octahedron]", "Ca": "6 I at 3.12 Å [CaI₆ octahedron, angles 85 to 96°]", "Bi": "6 I at 3.09 Å [BiI₆ octahedron, angles 86 to 96°]", "I": "1 Bi at 3.09 Å, 1 Ca at 3.12 Å and 1 Tl at 3.43 Å"}, "lowest_mixture_of_other_formulas": [{"formula": "Tl3BiI6", "space_group": "P2_1/c", "share_of_atoms": 0.37, "formation_energy_eV_per_atom": -0.651, "structure_is_from": "the Materials Project"}, {"formula": "CaI2", "space_group": "P-3m1", "share_of_atoms": 0.333, "formation_energy_eV_per_atom": -1.849, "structure_is_from": "the Materials Project"}, {"formula": "BiI3", "space_group": "R-3", "share_of_atoms": 0.296, "formation_energy_eV_per_atom": -0.513, "structure_is_from": "the Materials Project"}], "energy_above_that_mixture_meV_per_atom": 32}, "notes_on_the_results": {"notes": ["Through its 6 I, Tl shares corners with 6 Ca and 6 Bi. Through its 6 I, Ca shares edges with 3 Bi, and corners with 6 Tl. Through its 6 I, Bi shares edges with 3 Ca, and corners with 6 Tl.", "The formation energy is relative to hcp Tl, fcc Ca, rhombohedral Bi and solid I₂.", "No moments survive from a start with parallel spins.", "The band gap is indirect, from Γ to a point near k = (0.09, 0.09, 0.4). The least direct gap lies at a point near k = (0.08, 0.08, 0.36). Here k is in the reciprocal axes of the conventional cell."], "on_the_method": {"known_error": "On compounds with a large volume per atom in our tests, it missed measured formation enthalpies by 0.06 eV per atom and volumes by 1.7% on average. Its competing phases and elements may have used any of our builds. Put on one zero, their energies agreed within 0.13 meV per atom in nine of ten, but about one magnetic run in fifty ended in another state."}}, "run_times": {"relaxation_and_ground_state": ["The learned potential PET-MAD, first guess at the structure, which DFT may not use (9 atoms): 14 s on 4 vCPUs (AMD EPYC).", "r²SCAN+rVV10 single point, 2 runs (9 atoms, 3×3×3 k-mesh): 16 s and 32 s (spin-polarised) on 4 vCPUs (Intel Xeon).", "r²SCAN+rVV10 relaxation (9 atoms, 3×3×3 k-mesh, 7 steps): 47 s on 4 vCPUs (Intel Xeon).", "r²SCAN+rVV10 relaxation (9 atoms, 5×5×5 k-mesh, 2 steps): 5 s on 16 vCPUs (AMD EPYC).", "r²SCAN+rVV10 single point with band energies, 3 runs (9 atoms, 3×3×3 k-mesh): from 23 s (bands at 27 k-points) to 45 s (bands at 39 k-points) on 4 vCPUs (Intel Xeon), summing to 93 s.", "r²SCAN+rVV10 single point with band energies (9 atoms, 3×3×3 k-mesh, bands at 42 k-points): 5 s on 16 vCPUs (AMD EPYC).", "r²SCAN+rVV10+SOC single point with band energies, 2 runs (9 atoms, 3×3×3 k-mesh): 7 s (with a search for the band edges over many further k-points) and 9 s (bands at 11 k-points) on 16 vCPUs (AMD EPYC).", "Together these used 20 vCPU-minutes."]}}